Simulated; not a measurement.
{"formula": "Sr3CaIrO6", "space_group": "R-3c", "property": "surface energy and band edges", "of": {"face": "(1 1 -2 0)", "termination": "2 Sr, with 2 O at 0.13 Å beneath it as cut"}, "method": {"name": "r²SCAN on a slab", "program": "dft", "known_error": "Magnets with a gap are untested, and on ten faces of other crystals ionisation energies were on average 0.8 eV too low in r²SCAN and 0.4 eV off in HSE06, and up to 1.7 and 1.1 too low."}, "notes": ["The slab was started in the crystal's magnetic order, and no other was tried at the face.", "The moments are sizes, for each element's outermost atoms, however deep those lie. Each is within a sphere whose radius is about 0.4 of its atom's shortest bond, so a change in that bond at the face changes the value by that alone.", "The cut breaks 24.9 Sr–O (2.52 to 2.79 Å) bonds per nm², for the two new faces together.", "The slab's atoms weren't shaken in DFT, so any distortion that orders the orbitals at the face may have been missed. In our tests with a U on six faces whose ions have a choice of orbitals, shaking lowered two surface energies, by 12 and 23%.", "The slab is bare and stoichiometric. A learned potential (PET-OMat) chose its cut and starting positions, from which r²SCAN relaxed it, with its middle held. A reconstruction may have been missed.", "The values leave out spin–orbit coupling.", "The remaining notes are on the crystal's structure and ground state.", "The magnetic orders were compared without spin–orbit coupling, which is strong on Ir, and can change which is lowest.", "r²SCAN can choose the wrong magnetic order, or give one to a crystal that really has none."], "caution": "The crystal's structure or ground state is in some doubt; see the notes after the results.", "values": {"surface_energy_J_per_m2": 0.97, "ionisation_energy_eV": 2.4, "electron_affinity_eV": 2.26, "gap_at_face_eV": 0.14, "tensile_surface_stress_averaged_over_directions_N_per_m": 0.5, "outer_atoms_move_out_from_slab_middle_A": {"Sr": -0.24}, "moment_within_spheres_of_topmost_atoms_μB": {"Ir": 0.46}, "their_moment_within_spheres_in_the_crystal_μB": {"Ir": 0.47}}, "structure": {"cell": {"a": 9.743, "c": 11.459}, "sites": [["Sr", "18e", 0.3639, 0, 0.25], ["Ca", "6a", 0, 0, 0.25], ["Ir", "6b", 0, 0, 0], ["O", "36f", 0.0239, 0.1798, 0.3946]], "relaxed_in": "r²SCAN", "starting_structure": "a calculated one from the Materials Project", "slab": {"atoms": 110, "thickness_A": 24.4, "surface_cell": {"a": 6.77, "b": 9.5, "gamma": 92.1}}}, "ground_state": {"method": "r²SCAN", "program": "dft", "energy_above_hull_meV_per_atom": 0, "magnetic_order": "ferromagnetic"}, "notes_on_the_results": {"notes": ["A calculation of the band edges in HSE06 failed.", "The remaining notes are on the crystal's structure and ground state.", "A distortion to a lower symmetry strains the crystal by up to 0.8% and shifts atoms by up to 0.03 Å, which is averaged out in the structure that is given.", "Without a U, the gap in r²SCAN of a compound with moments on an open d shell can be several times too narrow."]}, "run_times": {"this_property": ["The learned potential PET-OMat, first guess at the structure, which DFT may not use (22 atoms): 10 s on 4 vCPUs (Intel Xeon).", "The learned potential PET-OMat, screening and relaxations of candidate slabs, 4 runs: from 72 s (at most 96 atoms, 1 face) to 4.1 min (at most 96 atoms, 10 faces) on 16 vCPUs, summing to 9.5 min.", "r²SCAN relaxation in a fixed cell, 7 runs (spin-polarised, cell with vacuum): from 2.4 min (66 atoms, 12 k-points, 6 steps) to 15 min (110 atoms, 16 k-points, 7 steps) on 16 vCPUs (AMD EPYC), summing to 39 min.", "r²SCAN single point, 16 runs (spin-polarised): from 17 s (22 atoms, 5×5×5 k-mesh) to 11 min (66 atoms, 36 k-points, cell with vacuum) on 16 vCPUs, summing to 55 min.", "r²SCAN single point, 2 runs (110 atoms, 36 k-points, spin-polarised, cell with vacuum): 13 to 14 min each on 32 vCPUs (AMD EPYC).", "r²SCAN single point with band energies, 3 runs (spin-polarised): from 15 s (22 atoms, 54 k-points, bands at 1 k-point) to 5.9 min (110 atoms, 15 k-points, bands at 17 k-points, cell with vacuum) on 16 vCPUs (AMD EPYC), summing to 12 min.", "r²SCAN single point with band energies (22 atoms, 3×3×3 k-mesh, bands at 1 k-point, spin-polarised): 26 s on 4 vCPUs (AMD EPYC).", "r²SCAN single point with band energies (110 atoms, 36 k-points, bands at 14 k-points, spin-polarised, cell with vacuum): 16 min on 32 vCPUs (AMD EPYC).", "HSE06 single point with band energies (22 atoms, 3×3×3 k-mesh, bands at 6 k-points, spin-polarised): 1.7 min on 16 vCPUs (AMD EPYC).", "HSE06 single point, unfinished (66 atoms, 6 k-points, spin-polarised, cell with vacuum): 5.1 h on 16 vCPUs (AMD EPYC).", "HSE06 single point (44 atoms, 9 k-points, spin-polarised, cell with vacuum): 48 min on 16 vCPUs (AMD EPYC).", "HSE06 single point (66 atoms, 9 k-points, spin-polarised, cell with vacuum): 2.9 h on 32 vCPUs (AMD EPYC).", "Together these used 242 vCPU-hours.", "These runs were for 3 cuts of its faces together."]}}